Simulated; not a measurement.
{"formula": "WRh3", "space_group": "P6_3/mmc", "property": "shifts of the vibrations at Γ with pressure", "method": {"name": "harmonic modes at Γ, from force constants by perturbation theory in r²SCAN, in cells with 2% less and more volume, with the shape and atoms relaxed", "program": "The DFT code, with our own scripts for the modes and their slopes", "known_error": "In our only test on a metal, Sb, the slope was nearly twice the measured one, while in 14 insulators without moments, half of 62 measured slopes, all under 10 cm⁻¹ per GPa, were met within 0.4."}, "notes": ["A Grüneisen parameter is −d ln ν/d ln V, and a slope is that times the frequency over the bulk modulus, both at zero pressure and 0 K.", "In our tests, two codes' Grüneisen parameters differed by up to 0.15 for lines above 170 cm⁻¹, and mostly by up to 0.4 for those from 90 to 150, and none under 90 was compared. For a line near 90 cm⁻¹ that pressure softens fast, they were −5.9 and −4.4.", "The k-points can move a metal's low modes far: in our tests a denser mesh raised one by half in one metal, and made a large imaginary one real in another.", "The values leave out spin–orbit coupling."], "caution": "Some of these results are doubtful; see the notes after them.", "structure": {"cell": {"a": 5.467, "c": 4.34}, "sites": [["W", "2c", "1/3", "2/3", 0.25], ["Rh", "6h", 0.8331, 0.6662, 0.25]], "relaxed_in": "r²SCAN", "starting_structure": "a measured one from the Crystallography Open Database"}, "values": {"highest_mode_slope_cm-1_per_GPa": 1.9, "highest_mode_gruneisen_parameter": 2.43, "least_gruneisen_parameter_of_modes_from_50_cm-1": 1.5, "modes": [{"frequency_cm-1": 102, "symmetry": "E2g", "allowed_in": "Raman", "gruneisen_parameter": 3.1, "slope_cm-1_per_GPa": 1.0, "kinetic_energy_and_motion": "W 86%"}, {"frequency_cm-1": 107, "symmetry": "A2g", "allowed_in": "neither Raman nor infrared", "gruneisen_parameter": 3.5, "slope_cm-1_per_GPa": 1.2, "kinetic_energy_and_motion": "Rh 100%"}, {"frequency_cm-1": 118, "symmetry": "B1g", "allowed_in": "neither Raman nor infrared", "gruneisen_parameter": 2.5, "slope_cm-1_per_GPa": 0.9, "kinetic_energy_and_motion": "W 97%"}, {"frequency_cm-1": 144, "symmetry": "A2u", "allowed_in": "infrared", "gruneisen_parameter": 3.3, "slope_cm-1_per_GPa": 1.5, "kinetic_energy_and_motion": "W 63%, Rh 37%"}, {"frequency_cm-1": 152, "symmetry": "E1u", "allowed_in": "infrared", "gruneisen_parameter": 3.1, "slope_cm-1_per_GPa": 1.5, "kinetic_energy_and_motion": "W 63%, Rh 37%"}, {"frequency_cm-1": 156, "symmetry": "E1g", "allowed_in": "Raman", "gruneisen_parameter": 2.2, "slope_cm-1_per_GPa": 1.1, "kinetic_energy_and_motion": "Rh 100%"}, {"frequency_cm-1": 173, "symmetry": "E2g", "allowed_in": "Raman", "gruneisen_parameter": 1.5, "slope_cm-1_per_GPa": 0.8, "kinetic_energy_and_motion": "Rh 89%"}, {"frequency_cm-1": 205, "symmetry": "B1u", "allowed_in": "neither Raman nor infrared", "gruneisen_parameter": 2.01, "slope_cm-1_per_GPa": 1.3, "kinetic_energy_and_motion": "Rh 100%"}, {"frequency_cm-1": 206, "symmetry": "E1u", "allowed_in": "infrared", "gruneisen_parameter": 2.59, "slope_cm-1_per_GPa": 1.7, "kinetic_energy_and_motion": "Rh 100%"}, {"frequency_cm-1": 217, "symmetry": "E2u", "allowed_in": "neither Raman nor infrared", "gruneisen_parameter": 2.28, "slope_cm-1_per_GPa": 1.6, "kinetic_energy_and_motion": "Rh 100%"}, {"frequency_cm-1": 219, "symmetry": "E2g", "allowed_in": "Raman", "gruneisen_parameter": 2.62, "slope_cm-1_per_GPa": 1.8, "kinetic_energy_and_motion": "Rh 97%"}, {"frequency_cm-1": 240, "symmetry": "B1g", "allowed_in": "neither Raman nor infrared", "gruneisen_parameter": 2.56, "slope_cm-1_per_GPa": 2.0, "kinetic_energy_and_motion": "Rh 97%"}, {"frequency_cm-1": 244, "symmetry": "B2u", "allowed_in": "neither Raman nor infrared", "gruneisen_parameter": 2.25, "slope_cm-1_per_GPa": 1.8, "kinetic_energy_and_motion": "Rh 100%"}, {"frequency_cm-1": 250, "symmetry": "A1g", "allowed_in": "Raman", "gruneisen_parameter": 2.43, "slope_cm-1_per_GPa": 1.9, "kinetic_energy_and_motion": "Rh 100%"}], "bulk_modulus_GPa": 311, "percent_change_of_axes_for_1_percent_of_volume": {"a": 0.36, "c": 0.27}}, "ground_state": {"method": "r²SCAN", "program": "dft", "energy_above_hull_meV_per_atom": 0, "magnetic_order": "none"}, "notes_on_the_results": {"notes": ["If it's really a metal, free electrons largely hide the infrared lines.", "A separate calculation of its harmonic spectrum, by frozen waves, found no imaginary mode at its own wavevectors.", "The remaining notes are on the crystal's structure and ground state.", "Learned potentials relaxed some other structures of this formula and put them higher, and DFT didn't calculate them, so one may still be lower."]}, "run_times": {"this_property": ["r²SCAN relaxation in a fixed cell, 5 runs (8 atoms, 972 k-points): from 5 s (2 steps) to 8 s (3 steps) on 16 vCPUs (AMD EPYC), summing to 34 s.", "r²SCAN DFPT Γ-point phonons with their ground state, 3 runs (8 atoms, 972 k-points): 5.4 to 7.3 min each on 16 vCPUs (AMD EPYC), summing to 19 min.", "Together these used 5.1 vCPU-hours."]}}